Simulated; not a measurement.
{"material": "amorphous SiO₂/largely crystalline HfO₂ with an oxide layer of 75% Cs and 25% Pb", "family": "dipole layers between amorphous silica and largely crystalline hafnia", "design": {"dopant": "Cs", "codopant": "Pb", "share": 25}, "added_cations_1e14_per_cm2": {"Cs": 5.44, "Pb": 1.81}, "method": "Learned potentials made this structure. NEP89 quenched the two films, and PET-MAD relaxed them, and then, with every mass set to 25 u, melted the middle of the stack at 5000 K, held it at 3200 K for 4.5 ps, cooled it to 1400 K in 9 ps and then to 100 K, and relaxed it. r²SCAN at 500 eV (PAW, Γ point, dipole correction) then relaxed it for up to 12 steps, towards 0.12 eV/Å. Atoms tagged 0 stayed where the potentials put them, and those tagged 2 moved as one body. The undoped stacks' and crystalline oxides' values were calculated beforehand in the DFT code, with the same PAW files. A threshold shift is the vacuum step of a blank, which is the same stack with a layer of HfO₂, less this stack's.", "check_against_measurements": "This method missed its check: for six elements, differences between mean shifts were 0.32 V off, where 0.25 was allowed and predicting no change gives 0.44. That supports a large change's direction, and not its size. The other quantities are unchecked. No measured shift was compared for Cs. No measured shift was compared for Pb.", "limits": "There is no silicon channel, gate metal or fixed charge, and the layer was put at the interface by hand. The potentials have no explicit long-range electrostatics. PET-MAD's energies favour large dipoles more than r²SCAN's do, so it probably exaggerates differences between layers. The slab's free faces can set its gap. The melt's height is fixed by an assumed volume for each oxide, which the added thickness mostly repeats.", "note": "This is one small glass. Its step scatters from glass to glass by 0.6 to 1.2 V, depending on the layer, so only the mean of many is a prediction. A state's shares are as the DFT code divides it among the atoms, and another division would give other shares.", "zero_of_the_shifts": "The blank only adds HfO₂ to HfO₂, which should shift nothing, yet its vacuum step lies 0.26 ± 0.05 V from that of the stack with no layer, for an unknown cause. So the zero of these shifts is unsure by about that much, and those from the blank were mostly more negative than the measured ones.", "threshold_shift_of_all_cells_V": {"mean": -2.036, "standard_error": 0.105, "cells": 127, "mean_from_the_stack_with_no_layer": -1.767}, "r2SCAN": {"vacuum_step_hafnia_less_silica_eV": -1.572, "slab_gap_eV": 3.391, "highest_filled_state_shares": {"Si": 0.05, "O": 0.94, "Hf": 0.0, "Cs": 0.01, "Pb": 0.0}, "lowest_empty_state_shares": {"Si": 0.0, "O": 0.4, "Hf": 0.6, "Cs": 0.0, "Pb": 0.0}, "threshold_shift_V": 0.199, "largest_force_left_eV_per_angstrom": 0.062, "dopants": {"Cs": {"effective_coordination_number": 6.67, "oxygen_bond_angstrom": 3.147, "share_of_its_oxygens_on_Si": 0.67, "share_of_its_oxygens_on_Hf": 0.36}, "Pb": {"effective_coordination_number": 3.08, "oxygen_bond_angstrom": 2.274, "share_of_its_oxygens_on_Si": 0.6, "share_of_its_oxygens_on_Hf": 0.4}}, "Si_O_Si_bridges": 44, "oxygens_on_one_Si": 8, "O_O_bonds": 0}, "structure_from_the_learned_potentials": {"cell_angstrom": [10.5, 10.5, 30.0], "elements": "Si Si Si O Si O Si O O O O Si Si Si Si O O Si O Si Si O O Si O Si O O Si O O Si O Si O Si Si O Si Si Si O O O O O O O O Si O O O O Si O O O O O O O O O O O O O O O O O O Hf Hf O O O O O O O O O Hf O O O O O O O O Hf O O O Hf O Hf O O Hf O Hf Hf Hf O O O Hf O O Hf Hf O O Hf O O Hf Hf O O O Hf Hf O O Hf Hf O Hf O O O O Hf Hf O O Hf O O Cs Pb Pb O O Cs Cs O O O Cs Cs Cs", "tags": "1011110001110111010111011010011010000100011100000101010010010000010101112111121121112221222121112212112211222222221122221121211112112121121212211111111111111", "positions_angstrom": [[2.245, 8.105, 10.765], [4.583, 10.281, 6.091], [6.093, 5.679, 11.103], [2.884, 6.885, 9.797], [8.34, 6.575, 14.341], [8.47, 3.603, 9.993], [7.96, 3.932, 8.477], [3.571, 0.845, 5.334], [2.392, 4.998, 7.596], [1.522, 3.218, 12.912], [5.955, 6.628, 9.738], [5.585, 7.546, 13.59], [2.43, 1.911, 5.85], [1.817, 1.801, 13.733], [4.28, 3.066, 10.437], [2.71, 0.938, 9.729], [4.439, 0.126, 7.694], [1.179, 3.587, 11.35], [9.932, 1.533, 7.35], [9.113, 2.27, 10.778], [3.205, 0.488, 11.214], [0.133, 4.891, 11.416], [4.771, 2.489, 8.872], [9.274, 5.837, 11.601], [5.319, 4.24, 10.858], [3.667, 1.329, 8.496], [0.592, 6.149, 8.87], [2.744, 3.464, 5.422], [8.448, 7.494, 6.648], [7.666, 5.448, 11.51], [2.305, 0.726, 12.526], [3.612, 7.319, 6.379], [1.762, 7.73, 12.203], [7.721, 10.218, 5.91], [0.664, 5.128, 5.73], [2.115, 6.365, 8.427], [6.062, 6.389, 8.117], [0.263, 2.453, 10.667], [2.249, 4.91, 5.971], [8.604, 1.15, 8.203], [9.87, 1.815, 5.746], [2.703, 3.651, 10.632], [7.246, 7.623, 13.753], [5.38, 6.466, 12.311], [9.361, 3.34, 5.409], [0.924, 1.578, 5.281], [7.606, 2.42, 8.019], [9.434, 7.773, 7.926], [8.337, 8.736, 5.608], [10.281, 7.477, 9.279], [4.711, 6.505, 7.257], [4.425, 1.654, 11.346], [7.852, 10.403, 7.523], [7.724, 5.132, 14.758], [9.651, 4.77, 6.152], [9.295, 4.494, 7.725], [3.345, 9.384, 10.901], [6.132, 10.405, 5.565], [3.072, 6.178, 5.322], [8.55, 1.925, 12.186], [4.128, 8.732, 5.792], [7.008, 7.414, 7.342], [8.808, 6.131, 5.818], [6.715, 4.896, 8.107], [2.352, 7.602, 7.388], [9.451, 6.368, 13.133], [8.712, 0.802, 5.167], [9.318, 7.081, 10.53], [2.51, 1.845, 7.478], [8.878, 0.941, 9.766], [5.023, 8.984, 13.356], [0.877, 8.57, 9.817], [8.66, 1.628, 24.76], [3.395, 7.031, 20.705], [8.782, 10.296, 20.627], [1.539, 6.486, 20.222], [9.076, 7.194, 15.641], [8.629, 3.379, 22.806], [10.335, 10.231, 19.173], [2.355, 8.873, 19.917], [0.975, 8.614, 24.833], [4.545, 8.605, 21.232], [7.567, 1.033, 19.64], [4.219, 5.084, 21.113], [4.784, 5.116, 23.29], [8.663, 8.62, 24.769], [8.627, 10.368, 22.814], [5.3, 1.92, 17.152], [5.904, 3.37, 22.993], [3.414, 1.621, 24.772], [8.632, 6.878, 22.804], [4.714, 0.025, 19.076], [0.659, 6.873, 23.004], [5.752, 1.716, 19.112], [4.293, 3.337, 19.027], [7.455, 8.874, 20.633], [3.415, 8.612, 24.76], [7.373, 6.87, 24.386], [4.683, 1.688, 21.106], [10.04, 5.124, 23.291], [2.747, 4.358, 16.814], [6.482, 5.406, 17.417], [7.368, 3.374, 24.386], [3.38, 6.85, 22.812], [8.271, 7.062, 20.728], [0.688, 1.665, 19.178], [10.04, 8.619, 23.303], [3.374, 10.373, 22.815], [3.375, 3.361, 22.806], [3.413, 5.107, 24.766], [10.04, 1.622, 23.298], [0.973, 1.622, 24.828], [0.97, 5.122, 24.824], [7.371, 10.372, 24.394], [3.565, 10.321, 20.625], [1.672, 3.771, 19.571], [0.652, 3.372, 23.007], [2.124, 10.368, 24.403], [6.224, 8.617, 24.818], [0.653, 10.369, 23.02], [3.211, 3.198, 20.727], [5.606, 5.047, 19.131], [6.219, 5.121, 24.815], [3.858, 6.282, 18.825], [8.66, 5.128, 24.757], [2.095, 5.402, 18.376], [8.693, 3.312, 20.516], [9.316, 5.126, 21.038], [6.823, 3.533, 19.801], [2.123, 6.864, 24.397], [0.53, 8.115, 19.335], [2.15, 1.381, 20.585], [4.783, 1.621, 23.296], [9.161, 7.276, 18.928], [6.221, 1.627, 24.819], [9.82, 1.649, 21.156], [9.998, 8.498, 21.151], [4.791, 8.616, 23.293], [3.392, 2.48, 16.728], [5.899, 10.371, 23.009], [9.704, 2.951, 18.853], [2.124, 3.368, 24.395], [5.905, 6.866, 22.995], [1.965, 1.526, 17.665], [2.803, 9.329, 15.046], [9.016, 5.687, 17.244], [5.645, 4.779, 15.385], [3.048, 2.087, 14.805], [6.548, 6.336, 20.196], [1.828, 5.846, 14.232], [6.513, 9.661, 10.868], [1.044, 6.929, 17.701], [0.606, 1.129, 14.459], [4.978, 6.798, 14.917], [8.57, 2.212, 14.97], [6.432, 8.606, 17.439], [9.979, 9.617, 12.647]]}, "structure_after_r2SCAN": {"cell_angstrom": [10.5, 10.5, 30.0], "elements": "Si Si Si O Si O Si O O O O Si Si Si Si O O Si O Si Si O O Si O Si O O Si O O Si O Si O Si Si O Si Si Si O O O O O O O O Si O O O O Si O O O O O O O O O O O O O O O O O O Hf Hf O O O O O O O O O Hf O O O O O O O O Hf O O O Hf O Hf O O Hf O Hf Hf Hf O O O Hf O O Hf Hf O O Hf O O Hf Hf O O O Hf Hf O O Hf Hf O Hf O O O O Hf Hf O O Hf O O Cs Pb Pb O O Cs Cs O O O Cs Cs Cs", "tags": "1011110001110111010111011010011010000100011100000101010010010000010101112111121121112221222121112212112211222222221122221121211112112121121212211111111111111", "positions_angstrom": [[2.258, 8.111, 10.744], [4.583, 10.281, 6.091], [6.096, 5.669, 11.079], [2.888, 6.875, 9.794], [8.31, 6.586, 14.221], [8.478, 3.608, 9.986], [7.96, 3.932, 8.477], [3.571, 0.845, 5.334], [2.392, 4.998, 7.596], [1.532, 3.198, 12.853], [5.942, 6.632, 9.73], [5.598, 7.605, 13.484], [2.43, 1.911, 5.85], [1.782, 1.764, 13.657], [4.278, 3.062, 10.428], [2.704, 0.935, 9.715], [4.439, 0.126, 7.694], [1.187, 3.583, 11.3], [9.932, 1.533, 7.35], [9.134, 2.277, 10.754], [3.202, 0.472, 11.19], [0.14, 4.888, 11.377], [4.771, 2.489, 8.872], [9.28, 5.831, 11.551], [5.332, 4.226, 10.842], [3.667, 1.329, 8.496], [0.593, 6.148, 8.861], [2.744, 3.464, 5.422], [8.448, 7.494, 6.648], [7.669, 5.451, 11.466], [2.237, 0.682, 12.452], [3.612, 7.319, 6.379], [1.79, 7.748, 12.19], [7.721, 10.218, 5.91], [0.664, 5.128, 5.73], [2.115, 6.365, 8.427], [6.062, 6.389, 8.117], [0.276, 2.455, 10.609], [2.249, 4.91, 5.971], [8.604, 1.15, 8.203], [9.87, 1.815, 5.746], [2.711, 3.664, 10.592], [7.26, 7.673, 13.617], [5.373, 6.448, 12.285], [9.361, 3.34, 5.409], [0.924, 1.578, 5.281], [7.606, 2.42, 8.019], [9.434, 7.773, 7.926], [8.337, 8.736, 5.608], [10.292, 7.481, 9.264], [4.711, 6.505, 7.257], [4.403, 1.653, 11.345], [7.852, 10.403, 7.523], [7.669, 5.138, 14.564], [9.651, 4.77, 6.152], [9.295, 4.494, 7.725], [3.364, 9.377, 10.845], [6.132, 10.405, 5.565], [3.072, 6.178, 5.322], [8.582, 1.959, 12.168], [4.128, 8.732, 5.792], [7.008, 7.414, 7.342], [8.808, 6.131, 5.818], [6.715, 4.896, 8.107], [2.352, 7.602, 7.388], [9.469, 6.387, 13.07], [8.712, 0.802, 5.167], [9.313, 7.082, 10.494], [2.51, 1.845, 7.478], [8.883, 0.939, 9.763], [5.055, 9.039, 13.189], [0.889, 8.568, 9.801], [8.646, 1.424, 24.483], [3.371, 6.845, 20.43], [8.801, 10.098, 20.36], [1.517, 6.316, 19.956], [8.988, 7.16, 15.57], [8.616, 3.175, 22.528], [10.339, 10.043, 18.888], [2.369, 8.686, 19.604], [0.961, 8.41, 24.556], [4.535, 8.411, 20.957], [7.587, 0.874, 19.427], [4.214, 4.881, 20.84], [4.77, 4.913, 23.013], [8.649, 8.417, 24.492], [8.613, 10.164, 22.536], [5.376, 1.771, 16.9], [5.89, 3.166, 22.716], [3.4, 1.417, 24.495], [8.619, 6.675, 22.527], [4.723, -0.149, 18.787], [0.646, 6.669, 22.727], [5.776, 1.539, 18.855], [4.289, 3.131, 18.746], [7.48, 8.679, 20.355], [3.402, 8.408, 24.483], [7.36, 6.666, 24.109], [4.69, 1.492, 20.833], [10.026, 4.921, 23.014], [2.775, 4.215, 16.597], [6.467, 5.295, 17.188], [7.354, 3.17, 24.109], [3.367, 6.646, 22.535], [8.274, 6.856, 20.454], [0.703, 1.476, 18.91], [10.026, 8.416, 23.026], [3.36, 10.17, 22.538], [3.361, 3.157, 22.529], [3.4, 4.904, 24.489], [10.026, 1.418, 23.021], [0.959, 1.419, 24.551], [0.956, 4.919, 24.547], [7.357, 10.168, 24.117], [3.576, 10.12, 20.329], [1.67, 3.584, 19.326], [0.638, 3.168, 22.73], [2.111, 10.164, 24.126], [6.21, 8.414, 24.54], [0.639, 10.166, 22.743], [3.208, 2.991, 20.454], [5.596, 4.874, 18.889], [6.205, 4.917, 24.538], [3.838, 6.082, 18.57], [8.646, 4.925, 24.48], [2.054, 5.234, 18.128], [8.691, 3.096, 20.232], [9.311, 4.911, 20.764], [6.829, 3.359, 19.502], [2.109, 6.66, 24.12], [0.526, 7.948, 19.04], [2.156, 1.179, 20.319], [4.769, 1.418, 23.019], [9.167, 7.059, 18.667], [6.207, 1.423, 24.542], [9.844, 1.452, 20.884], [10.012, 8.306, 20.877], [4.778, 8.412, 23.016], [3.449, 2.348, 16.563], [5.885, 10.167, 22.732], [9.712, 2.759, 18.581], [2.11, 3.164, 24.118], [5.892, 6.663, 22.718], [2.031, 1.33, 17.452], [2.81, 9.271, 14.948], [8.946, 5.491, 16.996], [5.571, 4.806, 15.138], [3.075, 1.973, 14.661], [6.537, 6.143, 19.963], [1.735, 5.834, 14.164], [6.494, 9.663, 10.691], [1.063, 6.782, 17.423], [0.55, 1.157, 14.401], [5.009, 6.903, 14.841], [8.402, 2.081, 14.902], [6.477, 8.497, 17.169], [9.94, 9.631, 12.586]]}, "run_times": ["melt and quench of 2 cells with the learned potential PET-MAD, 64 runs (157 atoms): 2,016 to 4,639 s each on 4 vCPUs (AMD EPYC, Intel Xeon).", "r²SCAN relaxation, 127 runs (157 atoms): 111 to 1,214 s each on 16 vCPUs (AMD EPYC, Intel Xeon).", "HSE06 single point, 4 runs (157 atoms): 427 to 659 s each on 16 vCPUs (AMD EPYC)."]}